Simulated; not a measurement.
{"material": "amorphous Si₆₇B₂₁Al₁₂ oxide", "family": "silicate glasses and oxynitrides", "design": {"base": "Si", "second": "B", "second_percent": 21, "third": "Al", "third_percent": 12, "fourth": null, "fourth_percent": 0, "nitrogen": 0}, "nominal_atomic_percent": {"Al": 4.23, "B": 7.41, "O": 64.73, "Si": 23.63}, "method": "The learned potential PET-MAD-S 1.6 cooled 6 melts of about 102 atoms (starting temperature 4200 to 4500 K) at 120 K/ps, with its pressure corrected to DFT's, to 45% of their starting temperature, and then to 300 K in a few ps. r²SCAN+rVV10 then relaxed each glass's atoms and volume at 0 K. Springs kept the hot anions from pairing. So fast a quench leaves more disorder than a real glass has, and the composition may really crystallise or unmix. VASP then calculated the cells in r²SCAN+rVV10 at one k-point, without spin. A cell counts as relaxed if no force is over 0.15 eV/Å. A learned potential proposes how the ions follow a strain or a field, and directions in which it slides are pinned. That can leave one cell's modulus a fifth too high. The moduli are Voigt's averages, an upper bound. Neighbours are counted within 1.32 times the cation's usual distance to its three nearest anions, and their means are over the cations. The mean bond length averages each kind of bond's median. The formation energy is from the elements' crystals and molecules, whose runs had their own cutoff and k-meshes, with no correction. The electrons' responses are plain r²SCAN's. The spectrum is of independent electrons on a finer mesh, with the empty bands raised by HSE06's shift. Tauc's line is fitted where α is 30,000 to 200,000 per cm, and no gap is given where it ends well below the cells' lowest transitions. The index is at 633 nm, from ε∞ in a finite field, with that spectrum's dispersion.", "check_against_measurements": {"summary": "Against measurements on dense films and bulk glasses of oxides and oxynitrides, this method's mean error, and its root-mean-square error in a change, were: density 1% low and 5% (45 cases); Young's modulus 18% low and 21% (29 cases); index 1% high and 3% (34 cases); dielectric constant κ 3% low and 37% (76 cases); Tauc gap 13% low and 23% (31 cases, and 1 with no value). Over amorphous materials of all sorts, they were 1% high and 2% for 50 bond lengths, and 1% high and 13% for 53 coordination numbers. No formation energy or thermal conductivity was compared.", "properties": {"density": {"bar": "met", "least_change_taken_as_resolved": "12%"}, "Young's modulus": {"bar": "missed, with an error in a change of 21% (23% among films), against a bar of 11% and 64% for predicting no change", "least_change_taken_as_resolved": "26%"}, "refractive index": {"bar": "missed, with an error in a change of 4.1% among films, against a bar of 3.5% and 19% for predicting no change", "least_change_taken_as_resolved": "7%"}, "dielectric constant κ": {"bar": "missed, with an error in a change of 37% (45% among films), against a bar of 15% and 90% for predicting no change", "least_change_taken_as_resolved": "57%"}, "Tauc gap": {"bar": "missed, with an error in a change of 23%, against a bar of 9% and 39% for predicting no change", "least_change_taken_as_resolved": "26%"}, "mean bond length": {"bar": "missed, with an error in a change of 2.7% among films, against a bar of 2% and 22% for predicting no change", "least_change_taken_as_resolved": "4%"}, "mean coordination number": {"bar": "missed, with an error in a change of 13% (15% among films), against a bar of 10% and 69% for predicting no change", "least_change_taken_as_resolved": "17%"}}}, "density_g_per_cm3": {"mean": 2.221, "standard_error": 0.052, "cells": 6}, "youngs_modulus_gpa": {"mean": 64.982, "standard_error": 4.773, "cells": 6}, "refractive_index": {"mean": 1.484, "standard_error": 0.017, "cells": 4}, "static_dielectric_constant": {"mean": 4.086, "standard_error": 0.169, "cells": 4}, "tauc_gap_ev": {"mean": 7.532, "standard_error": 0.073, "cells": 4}, "mean_coordination": {"mean": 3.806, "standard_error": 0.014, "cells": 6}, "mean_bond_length_angstrom": {"mean": 1.592, "standard_error": 0.001, "cells": 6}, "formation_energy_ev_per_atom": {"mean": -2.894, "standard_error": 0.005, "cells": 6}, "reuss_lower_bound_on_youngs_modulus_gpa": 51.159, "neighbours": {"Al": {"O": {"number": 4.115, "median_distance_angstrom": 1.746}}, "B": {"O": {"number": 3.022, "median_distance_angstrom": 1.368}}, "O": {"Al": {"number": 0.27, "median_distance_angstrom": 1.746}, "B": {"number": 0.351, "median_distance_angstrom": 1.368}, "Si": {"number": 1.455, "median_distance_angstrom": 1.618}}, "Si": {"O": {"number": 4.0, "median_distance_angstrom": 1.618}}}, "spectrum": {"note": "Near and below the gap it includes the defect states that so fast a quench leaves.", "photon_energy_ev": [6.5, 7.0, 7.5, 8.0, 8.5, 9.0, 9.5, 10.0, 10.5], "epsilon_2": [0.004, 0.012, 0.041, 0.085, 0.199, 0.358, 0.717, 1.039, 1.37]}, "notes_on_the_results": {"remarks": ["HSE06's highest filled and lowest empty levels at Γ, which may be a defect's, lie 6.86, 5.80, 6.55, 6.01 eV apart in the cells. It puts the six levels on each side of the gap 1.14 eV further apart, on average, than r²SCAN does.", "Tauc's line is fitted to the cells' mean r²SCAN spectrum of independent electrons, raised by that much, where α is 30,000 to 200,000 cm⁻¹. α first reaches 10,000 cm⁻¹ at 7.60 eV and 100,000 cm⁻¹ at 9.05 eV.", "The cells' own indices are 1.533, 1.467, 1.462, 1.475, and those cells' mean density is 2.238 g/cm³."]}, "run_times": ["melt and quench on the learned potential PET-MAD-S 1.6 (with VASP's single points, to correct its pressure), 6 runs (102 atoms): 3,004 to 6,319 s each on 4 vCPUs (AMD EPYC, Intel Xeon).", "r²SCAN+rVV10 relaxation in VASP, 6 runs (102 atoms): 223 to 921 s each on 16 vCPUs (AMD EPYC, Intel Xeon).", "r²SCAN response to a field in VASP, 4 runs (102 atoms): 682 to 1,760 s each on 16 vCPUs (AMD EPYC, Intel Xeon).", "r²SCAN+rVV10 force constants in VASP, 4 runs (102 atoms): 602 to 826 s each on 16 vCPUs (AMD EPYC).", "r²SCAN+rVV10 elastic constants in VASP, 6 runs (102 atoms): 654 to 1,047 s each on 16 vCPUs (AMD EPYC, Intel Xeon).", "HSE06 levels in VASP, 4 runs (102 atoms): 137 to 168 s each on 16 vCPUs (AMD EPYC, Intel Xeon).", "r²SCAN optical spectrum in VASP, 4 runs (102 atoms): 417 to 656 s each on 16 vCPUs (AMD EPYC, Intel Xeon).", "r²SCAN response to a field in VASP (again, by damped steps, as the Born charges had missed their sum rule), 3 runs (102 atoms): 944 to 2,363 s each on 16 vCPUs (AMD EPYC, Intel Xeon)."]}